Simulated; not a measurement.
{"formula": "NaBiMoO4(SO4)", "space_group": "I-4", "property": "effective masses", "method": {"name": "r²SCAN without spin–orbit coupling or phonons, as the bare bands' conductivity masses, averaged over each edge's carriers at 300 K", "program": "The DFT code and BoltzTraP2 26.3.1", "known_error": "Without spin–orbit coupling, masses in compounds of Tl, Pb, Bi, Po or At can be far off, and in our tests on two lead chalcogenides were about four times the measured ones or more."}, "notes": ["A carrier's mass is the harmonic mean over directions.", "The distance to the next band is the least at one k-point, among the states within 0.1 eV of the edge.", "A density-of-states mass gives the effective density of states at 300 K, and can lie under the conductivity mass where a band isn't parabolic.", "Spin–orbit coupling on its heavy atoms can change the masses markedly.", "Coordinates of k are in the reciprocal axes of the conventional cell.", "The remaining notes are on the crystal's structure and ground state.", "With spin–orbit coupling a gap in r²SCAN is usually too narrow, so it needn't be nearer the real one than the gap without."], "caution": "Some of these results are doubtful; see the notes after them.", "structure": {"cell": {"a": 5.094, "c": 11.65}, "sites": [["Na", "2a", 0, 0, 0], ["Bi", "2c", 0, 0.5, 0.25], ["Mo", "2b", 0, 0, 0.5], ["S", "2d", 0, 0.5, 0.75], ["O", "8g", 0.1313, 0.2978, 0.8222], ["O", "8g", 0.1286, 0.7384, 0.417]], "relaxed_in": "r²SCAN", "starting_structure": "a calculated one from the Open Quantum Materials Database"}, "values": {"electron_mass_mₑ": 1.8, "electron_masses_by_direction_mₑ": {"in the ab plane": 1.7, "along c": 1.9}, "electron_density_of_states_mass_mₑ": 1.6, "effective_density_of_conduction_states_at_300_K_per_cm3": 5e+19, "conduction_bottom_at": "Γ", "distance_to_the_next_conduction_band_eV": 0.43, "hole_mass_mₑ": 1.6, "hole_masses_by_direction_mₑ": {"in the ab plane": 1.2, "along c": 4.2}, "hole_density_of_states_mass_mₑ": 3.9, "effective_density_of_valence_states_at_300_K_per_cm3": 2e+20, "valence_top_at": "zone-boundary point k = (0.5, 0, 0.5)", "distance_to_the_next_valence_band_eV": 0.23}, "ground_state": {"method": "r²SCAN", "program": "dft", "energy_above_hull_meV_per_atom": 15, "magnetic_order": "none"}, "notes_on_the_results": {"notes": ["With spin–orbit coupling the conduction bottom is at a point near k = (0.15, 0.35, 0), so the electrons' masses may differ from these.", "The remaining notes are on the crystal's structure and ground state.", "Without spin–orbit coupling, a wide gap in r²SCAN of an oxide of Bi is typically within about 10% of the measured edge of absorption."]}, "run_times": {"this_property": ["r²SCAN single point with band energies (12 atoms, 75 k-points, bands at 67 k-points): 31 s on 4 vCPUs (Intel Xeon).", "r²SCAN single point with band energies, 4 runs (12 atoms, 75 k-points): from 12 s to 22 s (both of those: bands at 320 k-points) on 16 vCPUs, summing to 66 s.", "BoltzTraP2, band interpolation and Boltzmann transport (12 atoms, 5 bands, 587 irreducible k-points): 10 s on 4 vCPUs (AMD EPYC).", "Together these used 20 vCPU-minutes."]}}